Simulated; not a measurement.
{"formula": "NaCoBr3", "space_group": "Ama2", "property": "effective masses", "method": {"name": "r²SCAN+U+rVV10 without spin–orbit coupling or phonons, as the bare bands' conductivity masses, averaged over each edge's carriers at 300 K", "program": "The DFT code and BoltzTraP2 26.3.1"}, "notes": ["The layers lie in the ac plane.", "A carrier's mass is the harmonic mean over directions.", "The distance to the next band is the least at one k-point, among the states within 0.1 eV of the edge.", "The masses are averaged over magnetic domains.", "The moments are held in their order, which a real crystal may have lost at 300 K. Another order, even of nearly the same energy, can halve or double a heavy mass.", "Values are capped at 50 mₑ. A heavier mass is only rough, and the interpolation's noise can make it far too light.", "These masses can depend strongly on the U, and with the same U two codes differed by a quarter in one of our tests. Real carriers in such a crystal may hop as small polarons, which are left out.", "The remaining notes are on the crystal's structure and ground state.", "In our tests on five chlorides and bromides, the gap in r²SCAN with a U was up to 1.5 eV too narrow.", "r²SCAN+U+rVV10 can choose the wrong magnetic order, or give one to a crystal that really has none."], "caution": "Some of these results are doubtful; see the notes after them.", "structure": {"cell": {"a": 4.045, "b": 22.389, "c": 6.701}, "sites": [["Na", "4b", 0.25, 0.1729, 0], ["Co", "4b", 0.25, 0.3819, 0.0633], ["Br", "4b", 0.25, 0.07, 0.7001], ["Br", "4b", 0.25, 0.2839, 0.2166], ["Br", "4b", 0.25, 0.3921, 0.7112]], "relaxed_in": "r²SCAN+U+rVV10 (U = 2.3 eV on Co)", "starting_structure": "a calculated one from the Alexandria database"}, "values": {"electron_mass_mₑ": 16, "electron_masses_by_direction_mₑ": {"along c": 6.5, "along a": 48, "along b": "over 50"}, "electron_mass_within_layers_mₑ": 11, "electron_density_of_states_mass_mₑ": 13, "effective_density_of_conduction_states_at_300_K_per_cm3": 1.2e+21, "distance_to_the_next_conduction_band_of_its_spin_eV": 0.0, "hole_mass_mₑ": 2.7, "hole_masses_by_direction_mₑ": {"along a": 0.96, "along c": 19, "along b": "over 50"}, "hole_mass_within_layers_mₑ": 1.8, "hole_density_of_states_mass_mₑ": 6.3, "effective_density_of_valence_states_at_300_K_per_cm3": 4e+20, "distance_to_the_next_valence_band_of_its_spin_eV": 0.0}, "ground_state": {"method": "r²SCAN+U+rVV10", "program": "dft", "energy_above_hull_meV_per_atom": 58, "magnetic_order": "antiferromagnetic"}, "notes_on_the_results": {"notes": ["Electrons: 6.45 mₑ along c, 47.8 along a and 86 along b, with a harmonic mean of 16.0. Within the layers the mass runs from 6.45 mₑ along c to 47.8 along a, with a harmonic mean of 11.4. Their density-of-states mass, with all bands and valleys, is 13.0 mₑ. At the edge's own wavevector, the next band of its spin lies 0.03 eV higher. Among the states within 0.1 eV of the edge, that vertical distance falls to zero.", "Holes: 0.96 mₑ along a, 18.9 along c and 130 along b, with a harmonic mean of 2.73. Within the layers the mass runs from 0.96 mₑ along a to 18.9 along c, with a harmonic mean of 1.83. Their density-of-states mass, with all bands and valleys, is 6.34 mₑ. At the edge's own wavevector, the next band of its spin lies 0.02 eV lower. Among the states within 0.1 eV of the edge, that vertical distance falls to zero.", "The magnetic cell is twice as large as the crystal's primitive cell. That folds the bands, so the next band can be the same one, brought from another wavevector."], "on_the_method": {"known_error": "We have no test on magnets or on bands as narrow as its electrons', whose masses depend strongly on the functional and the U, and whose real carriers often hop as small polarons."}}, "run_times": {"this_property": ["r²SCAN+U+rVV10 single point with band energies, 5 runs (20 atoms, 72 k-points, spin-polarised): from 68 s (bands at 31 k-points) to 5.4 min (bands at 320 k-points) on 16 vCPUs (Intel Xeon), summing to 17 min.", "BoltzTraP2, band interpolation and Boltzmann transport (20 atoms, 28 bands, 478 irreducible k-points): 6 s on 4 vCPUs (AMD EPYC).", "Together these used 4.7 vCPU-hours."]}}